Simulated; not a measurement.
{"formula": "Mg2In2SeS4", "space_group": "P-3m1", "property": "Bader charges", "method": {"name": "r²SCAN+rVV10, with Bader's analysis of the density", "program": "our DFT code", "known_error": "In our tests on over 100 crystals, our DFT code's and VASP's mean charges of an element differed by 0.01 e in the median, and by about 0.3 e at most, in perchlorates, where our DFT code's match a calculation with all the electrons."}, "notes": ["Sites are numbered by element in the order of the structure's list, and are given only where an element's atoms differ by 0.05 e or more.", "A Bader charge is not an oxidation state: in a salt it's usually smaller, and in an alloy it also counts how the atoms share the space.", "Our own script averages the atoms' charges, and gives any maximum of the density on a bond between two like atoms of a non-metal or metalloid to those atoms."], "caution": "The crystal's structure or ground state is in some doubt; see the notes after the results.", "structure": {"cell": {"a": 3.889, "c": 15.75}, "sites": [["Mg", "2d", "1/3", "2/3", 0.1013], ["In", "2d", "1/3", "2/3", 0.6676], ["Se", "1a", 0, 0, 0], ["S", "2d", "1/3", "2/3", 0.4038], ["S", "2d", "1/3", "2/3", 0.8187]], "relaxed_in": "r²SCAN+rVV10", "starting_structure": "a calculated one, made by putting other elements into a structure from the Materials Project or the Crystallography Open Database and relaxing it with the learned potential PET-OMat"}, "values": {"mean_charges_e": {"Mg": 1.7, "In": 1.31, "Se": -1.62, "S": -1.1}, "charges_of_unlike_sites_e": {"S1": -0.9, "S2": -1.3}, "mean_basin_volumes_Å3": {"Mg": 5.9, "In": 18.6, "Se": 34.1, "S": 30.8}}, "ground_state": {"method": "r²SCAN+rVV10", "program": "our DFT code", "energy_above_hull_meV_per_atom": 55, "magnetic_order": "none"}, "notes_on_the_results": {"notes": ["The remaining notes are on the crystal's structure and ground state.", "At its size, the gap in r²SCAN+rVV10 is typically 20 to 40% too narrow, by our tests, and can be under half the real one."]}, "run_times": {"this_property": ["Our DFT code, r²SCAN+rVV10 single point with Bader charges (9 atoms, 225 k-points): 12 s on 4 vCPUs (AMD EPYC)."]}}